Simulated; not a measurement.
{"formula": "Ca2RhPd3Ge4", "space_group": "P-4m2", "property": "plasma frequency and Fermi velocity", "method": {"name": "r²SCAN", "program": "The DFT code and BoltzTraP2 26.3.1", "known_error": "In our tests on 28 metals, its plasma frequencies missed the measured ones by 13% in the median and were mostly too high, most of all in the magnets Fe and FeSn, at 1.7 and 2.6 times the measured."}, "notes": ["BoltzTraP2 interpolated the bands from 702 irreducible k-points. The sums over the Fermi surface are at 300 K, without spin–orbit coupling. The plasma frequency is Drude's, unscreened. All electrons are taken to have one mean free path λ, which isn't calculated. Correlations that make electrons heavier are left out."], "values": {"plasma_frequency_eV": 4.51, "rms_fermi_velocity_1e5_m_per_s": 5.89, "resistivity_times_mean_free_path_1e-16_ohm_m2": 15.2, "lowest_plasma_frequency_eV": 2.16, "highest_plasma_frequency_eV": 5.31, "resistivity_times_mean_free_path_along_best_axis_1e-16_ohm_m2": 10.9, "resistivity_times_mean_free_path_along_worst_axis_1e-16_ohm_m2": 72.7}, "structure": {"cell": {"a": 4.153, "c": 10.658}, "sites": [["Ca", "2g", 0, 0.5, 0.2524], ["Rh", "1a", 0, 0, 0], ["Pd", "1b", 0.5, 0.5, 0], ["Pd", "2g", 0, 0.5, 0.6382], ["Ge", "1c", 0.5, 0.5, 0.5], ["Ge", "1d", 0, 0, 0.5], ["Ge", "2g", 0, 0.5, 0.8709]], "relaxed_in": "r²SCAN", "starting_structure": "a calculated one from the Alexandria database"}, "ground_state": {"method": "r²SCAN", "program": "dft", "energy_above_hull_meV_per_atom": 40, "magnetic_order": "none"}, "notes_on_the_results": {"notes": ["The plasma frequency is 5.31 eV in the ab plane and 2.16 along c, with a root mean square of 4.51. On their own k-mesh, these sums have 0.41 states per eV and atom at the Fermi level.", "The resistivity times λ is 10.9 × 10⁻¹⁶ Ω m² in the ab plane and 72.7 along c, with a harmonic mean of 15.2."]}, "run_times": {"this_property": ["r²SCAN single point with band energies (10 atoms, 256 k-points, bands at 50 k-points): 24 s on 4 vCPUs (AMD EPYC).", "r²SCAN single point with band energies, 6 runs (10 atoms, 256 k-points): from 17 s (bands at 126 k-points) to 40 s (bands at 320 k-points) on 16 vCPUs (AMD EPYC), summing to 2.9 min.", "BoltzTraP2, band interpolation and Boltzmann transport, 4 runs (10 atoms): from 5 s (7 bands, 50 irreducible k-points) to 9 s (8 bands, 702 irreducible k-points) on 4 vCPUs (AMD EPYC), summing to 25 s.", "Together these used 50 vCPU-minutes."]}}